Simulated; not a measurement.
{"formula": "C14H9LaN2O10", "space_group": "P-1", "property": "refractive index and optical absorption", "method": {"name": "r²SCAN+rVV10 by independent particles, moved to HSE06's gap, without excitons, local fields, phonons or spin–orbit coupling", "program": "dft", "known_error": "In our tests on 54 crystals with direct gaps over 1.2 eV, it missed the refractive index measured below the gap by 3% on average, while Abbe numbers were about a quarter too high, and absorption near the edge was often only half the measured."}, "notes": ["Local fields would lower the index and the absorption most for light polarised perpendicular to its layers. In our tests on four layered semiconductors, that index less the one within the layers was 0.2 to 0.6 too high, so a large birefringence may be half the real one, and a small one many times too small or of the wrong sign. r²SCAN+rVV10 misplaces the f levels of La, so the transitions from or to them are unreliable.", "The onsets share the error of HSE06's gap. In our tests on 150 semiconductors to which it gave 1 to 4 eV, HSE06 missed the measured gap by 0.3 eV on average, and was up to about 1 eV too narrow in ionic ones.", "Coordinates of k are in the reciprocal axes of the conventional cell.", "The remaining notes are on the crystal's structure and ground state.", "The gap in r²SCAN+rVV10 is typically 20 to 30% too narrow, by our tests."], "structure": {"cell": {"a": 6.971, "b": 9.957, "c": 11, "alpha": 71.28, "beta": 76.82, "gamma": 78.05}, "sites": [["N", "2i", 0.0573, 0.3073, 0.2428], ["N", "2i", 0.2684, 0.2601, 0.0254], ["H", "2i", 0.1341, 0.6515, 0.1008], ["H", "2i", 0.1894, 0.8982, 0.9295], ["H", "2i", 0.1791, 0.5466, 0.5198], ["H", "2i", 0.2691, 0.8334, 0.8122], ["H", "2i", 0.2695, 0.0321, 0.4818], ["H", "2i", 0.2945, 0.6132, 0.9305], ["H", "2i", 0.3359, 0.3678, 0.4753], ["H", "2i", 0.3982, 0.1493, 0.3794], ["H", "2i", 0.4729, 0.6984, 0.28], ["La", "2i", 0.152, 0.0276, 0.2324], ["C", "2i", 0.0289, 0.427, 0.7072], ["C", "2i", 0.0495, 0.6776, 0.6444], ["C", "2i", 0.0847, 0.5575, 0.1749], ["C", "2i", 0.0854, 0.2809, 0.6821], ["C", "2i", 0.0931, 0.5485, 0.6142], ["C", "2i", 0.127, 0.422, 0.1539], ["C", "2i", 0.1274, 0.8101, 0.5506], ["C", "2i", 0.2448, 0.3948, 0.032], ["C", "2i", 0.3206, 0.5035, 0.9269], ["C", "2i", 0.3646, 0.2305, 0.9153], ["C", "2i", 0.3664, 0.0806, 0.9113], ["C", "2i", 0.4254, 0.471, 0.8139], ["C", "2i", 0.4503, 0.3312, 0.8072], ["C", "2i", 0.499, 0.4094, 0.2979], ["O", "2i", -0.0017, 0.8196, 0.2348], ["O", "2i", 0.1201, 0.9115, 0.5987], ["O", "2i", 0.1529, 0.845, 0.8781], ["O", "2i", 0.1927, 0.8108, 0.4352], ["O", "2i", 0.2117, 0.2689, 0.5833], ["O", "2i", 0.25, 0.0057, 1.0013], ["O", "2i", 0.3232, 0.0728, 0.39], ["O", "2i", 0.4042, 0.4472, 0.401], ["O", "2i", 0.4715, 0.7129, 0.7116], ["O", "2i", 0.4797, 0.0392, 0.8208]], "relaxed_in": "r²SCAN+rVV10", "starting_structure": "a measured one from the Crystallography Open Database"}, "values": {"refractive_index_at_long_wavelengths": 1.86, "electronic_permittivity": 3.46, "refractive_index_at_589_nm": 1.93, "refractive_index_at_589_nm_by_polarisation": {"at 25° from a": 1.58, "at 19° from b": 2.01, "at 33° from c": 2.15}, "birefringence_at_long_wavelengths": 0.491, "birefringence_at_589_nm": 0.575, "abbe_number": 16, "onset_of_direct_absorption_at_1_per_μm_eV": 3.54, "onset_above_band_gap_eV": 0.13, "onset_of_direct_absorption_at_10_per_μm_eV": 3.55, "direct_absorption_at_589_nm_per_μm": 0, "efficiency_of_an_ideal_solar_cell_0.5_μm_thick_by_direct_absorption_percent": 1.1}, "ground_state": {"method": "r²SCAN+rVV10", "program": "dft", "energy_above_hull_meV_per_atom": 161, "magnetic_order": "none"}, "notes_on_the_results": {"notes": ["Every transition is moved up by 0.75 eV, which makes the least direct gap 3.54 eV, as in HSE06. The band gap in HSE06 is 3.40 eV, and without phonons nothing is absorbed between the two.", "The transition across r²SCAN+rVV10's least direct gap, at a point near k = (0.24, 0.4, 0.43), is weak: its Kane energy 2|p|²/m is 0.29 eV, as a mean over polarisations. The first transition at that point whose mean Kane energy is 1 eV or more lies 2.04 eV higher. But absorption is strong just above that gap, so the transition across the least direct gap doesn't describe the edge.", "Some polarisation reaches 1 per μm at 3.54 eV, and at 3.84 eV all of them do, a spread of 0.30 eV. The first polarisation lies at 37° from c and the last at 42° from a, 90° apart.", "Up to 11 eV, the mean ε₂, smoothed by 0.1 eV, has 5 peaks, of which the lowest in energy and the most prominent are 1.3 at 3.7 eV, 2.7 at 4.3 eV, 3.8 at 5.7 eV and 1.8 at 9.6 eV."]}, "run_times": {"this_property": ["HSE06 single point with band energies (72 atoms, 18 k-points, bands at 7 k-points): 46 s on 32 vCPUs (AMD EPYC).", "r²SCAN+rVV10 single point with independent-particle optics (72 atoms, 24 k-points, 341 bands, k·p interpolation between the k-points): 42 s on 16 vCPUs (AMD EPYC).", "r²SCAN+rVV10 single point with independent-particle optics (72 atoms, 24 k-points, 1 k-point for the optics, 124 empty bands): 38 s on 16 vCPUs (AMD EPYC).", "Together these used 46 vCPU-minutes."]}}